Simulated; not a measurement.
{"formula": "AlMo4S8", "space_group": "F-43m", "property": "band gap and magnetic moments under pressure", "method": {"name": "r²SCAN, from cells of slightly less and more volume with the shape and atoms relaxed, at 0 K", "program": "dft", "known_error": "In our tests of r²SCAN on nine mostly stiff crystals without moments, the gap's dE/d ln V was on average 1.0 eV from the measured one and its dE/dP 7 meV per GPa, though a soft crystal's error per GPa can be many times that, and those tests say nothing of a magnet's slopes."}, "notes": ["The remaining notes are on the crystal's structure and ground state.", "r²SCAN can choose the wrong magnetic order, or give one to a crystal that really has none."], "caution": "Some of these results are doubtful; see the notes after them.", "values": {"gap_slope_with_pressure_meV_per_GPa": -14.6, "gap_slope_with_log_volume_eV": 1.43, "least_direct_gap_slope_with_log_volume_eV": 0.97, "log_moment_slope_with_log_volume": 0.47, "hydrostatic_bulk_modulus_GPa": 97.8}, "structure": {"cell": {"a": 9.787}, "sites": [["Al", "4a", 0, 0, 0], ["Mo", "16e", 0.3984, 0.3984, 0.3984], ["S", "16e", 0.134, 0.134, 0.134], ["S", "16e", 0.6332, 0.6332, 0.6332]], "relaxed_in": "r²SCAN", "starting_structure": "a measured one from the Crystallography Open Database"}, "ground_state": {"method": "r²SCAN", "program": "dft", "energy_above_hull_meV_per_atom": 0, "band_gap_eV": 0.32, "magnetic_order": "ferromagnetic", "kind_of_order_is_decided_in_this_method": false}, "notes_on_the_results": {"notes": ["With 1% less and more volume (steps of 0.01 in ln V), and the shape and atoms relaxed, in the same magnetic order, the pressure changes by +1.00 and −0.95 GPa, which is a bulk modulus of 97.8 GPa.", "The r²SCAN gap changes by −14 meV when squeezed and by +14 meV when stretched, so dE/d ln V is 1.43 eV and dE/dP is −14.6 meV per GPa.", "The least direct gap changes by −10 meV when squeezed and by +10 meV when stretched, so its dE/d ln V is 0.97 eV and its dE/dP is −9.9 meV per GPa.", "The integral of the spin density's size, which is 0.10 μB per atom, changes by −0.47% when squeezed and by +0.47% when stretched, so d ln m/d ln V is 0.47. The net moment doesn't change.", "A slope of under 1 eV in the volume is within the method's error, so even its sign is unsure.", "The remaining notes are on the crystal's structure and ground state.", "The magnetic order is undecided, since the lowest states are too close to rank with confidence.", "A distortion to a lower symmetry strains the crystal by up to 1.2% and shifts atoms by up to 0.05 Å, which is averaged out in the structure that is given.", "In r²SCAN, a gap as narrow as this crystal's is often half the real one, or less."]}, "run_times": {"this_property": ["r²SCAN relaxation in a fixed cell, 5 runs (13 atoms, 243 k-points, spin-polarised): from 17 s (1 step) to 42 s (6 steps) on 16 vCPUs (AMD EPYC), summing to 2.4 min.", "r²SCAN single point with band energies, 3 runs (13 atoms, 243 k-points, bands at 30 k-points, spin-polarised): 13 to 17 s each on 16 vCPUs (AMD EPYC), summing to 46 s.", "Together these used 51 vCPU-minutes."]}}